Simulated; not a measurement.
{"formula": "C5H5Br3GaN", "space_group": "P2_1/c", "property": "electric field gradients and quadrupole couplings", "method": {"name": "r²SCAN+rVV10", "program": "dft", "known_error": "In our tests on 74 crystals, 83 quadrupole couplings of various elements lay typically 10% from the measured ones, and within 25% four times in five, though small ones can be far off."}, "notes": ["The gradients are for atoms at rest. Vzz is the tensor's principal value of largest size. A coupling is the size of eQVzz/h, for the isotope's tabulated quadrupole moment Q (Stone, IAEA, INDC(NDS)-0833, 2021). A site's number counts its element's sites in the structure's order.", "Our tests had no ²H, and no ¹⁴N in a molecule. Where water or a CH₃, NH₃ or NH₄ group turns, a measured coupling is an average, and can be far smaller.", "The remaining notes are on the crystal's structure and ground state.", "In a crystal of molecules, the gap in r²SCAN+rVV10 was typically 35 to 45% narrower than by G₀W₀ in our tests."], "caution": "Some of these results are doubtful; see the notes after them.", "values": {"sites": {"N": {"Vzz_1e21_V_per_m2": -3.48, "asymmetry": 0.35, "isotope": "14N", "quadrupole_coupling_size_MHz": 1.72, "highest_NQR_line_MHz": 1.44}, "H1": {"Vzz_1e21_V_per_m2": 2.78, "asymmetry": 0.09, "isotope": "2H", "quadrupole_coupling_size_MHz": 0.192, "highest_NQR_line_MHz": 0.148}, "H2": {"Vzz_1e21_V_per_m2": 2.79, "asymmetry": 0.03, "isotope": "2H", "quadrupole_coupling_size_MHz": 0.193, "highest_NQR_line_MHz": 0.146}, "H3": {"Vzz_1e21_V_per_m2": 2.83, "asymmetry": 0.05, "isotope": "2H", "quadrupole_coupling_size_MHz": 0.195, "highest_NQR_line_MHz": 0.149}, "H4": {"Vzz_1e21_V_per_m2": 2.75, "asymmetry": 0.1, "isotope": "2H", "quadrupole_coupling_size_MHz": 0.19, "highest_NQR_line_MHz": 0.147}, "H5": {"Vzz_1e21_V_per_m2": 2.84, "asymmetry": 0.05, "isotope": "2H", "quadrupole_coupling_size_MHz": 0.197, "highest_NQR_line_MHz": 0.15}, "Ga": {"Vzz_1e21_V_per_m2": 0.73, "asymmetry": 0.34, "isotope": "69Ga", "quadrupole_coupling_size_MHz": 3.0, "highest_NQR_line_MHz": 1.53}, "C1": {"Vzz_1e21_V_per_m2": -3.27, "asymmetry": 0.93}, "C2": {"Vzz_1e21_V_per_m2": 3.22, "asymmetry": 0.14}, "C3": {"Vzz_1e21_V_per_m2": 4.5, "asymmetry": 0.08}, "C4": {"Vzz_1e21_V_per_m2": 3.04, "asymmetry": 0.09}, "C5": {"Vzz_1e21_V_per_m2": -3.2, "asymmetry": 0.91}, "Br1": {"Vzz_1e21_V_per_m2": 39.9, "asymmetry": 0.06, "Vzz_axis": "towards a neighbouring Ga", "isotope": "79Br", "quadrupole_coupling_size_MHz": 298, "highest_NQR_line_MHz": 149}, "Br2": {"Vzz_1e21_V_per_m2": 38.9, "asymmetry": 0.02, "Vzz_axis": "towards a neighbouring Ga", "isotope": "79Br", "quadrupole_coupling_size_MHz": 290, "highest_NQR_line_MHz": 145}, "Br3": {"Vzz_1e21_V_per_m2": 39.0, "asymmetry": 0.05, "Vzz_axis": "along a (towards a neighbouring Ga)", "isotope": "79Br", "quadrupole_coupling_size_MHz": 291, "highest_NQR_line_MHz": 145}}}, "structure": {"cell": {"a": 6.628, "b": 16.055, "c": 10.112, "beta": 116.76}, "sites": [["N", "4e", 0.2312, 0.1955, 0.2218], ["H", "4e", 0.1041, 0.7127, 0.4283], ["H", "4e", 0.1052, 0.5381, 0.7134], ["H", "4e", 0.2002, 0.5625, 0.4365], ["H", "4e", 0.4373, 0.6689, 0.13], ["H", "4e", 0.4958, 0.0165, 0.3699], ["Ga", "4e", 0.3097, 0.1857, 0.7193], ["C", "4e", 0.0214, 0.167, 0.1371], ["C", "4e", 0.0292, 0.5833, 0.3676], ["C", "4e", 0.1411, 0.0278, 0.2162], ["C", "4e", 0.3577, 0.0578, 0.3034], ["C", "4e", 0.3969, 0.1422, 0.3045], ["Br", "4e", 0.0305, 0.1243, 0.5112], ["Br", "4e", 0.3418, 0.1248, 0.9355], ["Br", "4e", 0.3415, 0.6876, 0.7827]], "relaxed_in": "r²SCAN+rVV10", "starting_structure": "a measured one from the Crystallography Open Database"}, "ground_state": {"method": "r²SCAN+rVV10", "program": "dft", "energy_above_hull_meV_per_atom": 138, "magnetic_order": "none"}, "notes_on_the_results": {"notes": ["By Löwdin's projections, Br1's p orbital along the axis of Vzz holds 1.56 electrons, and the two across it 1.91 each on average; Br2's p orbital along the axis of Vzz holds 1.57 electrons, and the two across it 1.91 each on average; Br3's p orbital along the axis of Vzz holds 1.56 electrons, and the two across it 1.91 each on average. These counts move charge from anions to cations, so they compare only between sites with like neighbours, and to about 0.03 electron. In our tests such counts followed large changes of a gradient, but not always those of about 10%.", "Where the asymmetry is near 1, Vzz's sign and axis say little."]}, "run_times": {"this_property": ["r²SCAN+rVV10 single point with electric field gradients (60 atoms, 40 k-points): 35 s on 16 vCPUs (Intel Xeon).", "r²SCAN+rVV10 single point (60 atoms, 40 k-points): 57 s on 16 vCPUs (Intel Xeon).", "Together these used 25 vCPU-minutes."]}}